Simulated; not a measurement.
{"formula": "GdPuO4", "space_group": "I4_1/amd", "property": "Bader charges", "method": {"name": "r²SCAN+U (U = 1 eV on Pu), with Bader's analysis of the density", "program": "our DFT code", "known_error": "In our tests on over 100 crystals, our DFT code's and VASP's mean charges of an element differed by 0.01 e in the median, and by about 0.3 e at most, in perchlorates, where our DFT code's match a calculation with all the electrons."}, "notes": ["A Bader charge is not an oxidation state: in a salt it's usually smaller, and in an alloy it also counts how the atoms share the space.", "Our own script averages the atoms' charges, and gives any maximum of the density on a bond between two like atoms of a non-metal or metalloid to those atoms.", "The values leave out spin–orbit coupling.", "The remaining notes are on the crystal's structure and ground state.", "r²SCAN+U can choose the wrong magnetic order, or give one to a crystal that really has none."], "caution": "The crystal's structure or ground state is in some doubt; see the notes after the results.", "structure": {"origin_choice": 2, "cell": {"a": 5.376, "c": 10.642}, "sites": [["Gd", "4a", 0, 0.75, 0.125], ["Pu", "4b", 0, 0.25, 0.375], ["O", "16f", 0.2663, 0, 0]], "relaxed_in": "r²SCAN+U (U = 1 eV on Pu)", "starting_structure": "a guess, made by putting other elements into another crystal's structure, and relaxing or resizing it with learned potentials"}, "values": {"mean_charges_e": {"Gd": 2.19, "Pu": 2.64, "O": -1.21}, "mean_basin_volumes_Å3": {"Gd": 13.6, "Pu": 14.2, "O": 12.3}}, "ground_state": {"method": "r²SCAN+U", "program": "our DFT code", "energy_above_hull_meV_per_atom": 5, "magnetic_order": "ferromagnetic"}, "notes_on_the_results": {"notes": ["The remaining notes are on the crystal's structure and ground state.", "The ground state's moments on plutonium are the spins alone, without the orbital moments that spin–orbit coupling brings. The real moments on plutonium, and their order, may be quite different, or they may vanish.", "The gap depends on the magnetic order: on the k-points of the final runs in r²SCAN+U, an order with opposed spins at +7.0 meV per Gd or Pu atom has a gap about 0.4 eV wider than the given order's."]}, "run_times": {"this_property": ["Our DFT code, r²SCAN+U single point with Bader charges (12 atoms, 8×8×8 k-mesh, spin-polarised): 29 s on 16 vCPUs (AMD EPYC)."]}}